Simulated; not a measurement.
{"formula": "Bi2NiO6", "space_group": "P4_2/mnm", "property": "core-level binding energy in X-ray photoemission", "of": {"line": "Bi 4f7/2"}, "method": {"name": "r²SCAN+U (U = 2.4 eV on Ni) without the valence electrons' spin–orbit coupling, with a core electron taken out of one atom in a supercell of 72 atoms, and the valence electrons relaxed (ΔSCF)", "program": "dft", "known_error": "We have set no line with a U against a measurement. Without one, r²SCAN's own energies in crystals with a gap were usually too high, by up to 1.3 eV for a 1s line and 3.8 for others."}, "notes": ["The spins were started in the crystal's antiferromagnetic order.", "Counted from the valence band's top, an energy tells as much of that top as of the atom's charge, and a spectrum that is counted from the Fermi level would lie higher.", "The energies are the calculation's own, with no measured line to set their scale. In the supercell, the DFT code's search for a lower state of the electrons was off. Satellites, vibrations and surfaces are left out.", "The remaining notes are on the crystal's structure and ground state.", "In our tests on oxides of divalent Mn or Ni, the gap in r²SCAN with a U was mostly too narrow, by up to 1.8 eV.", "r²SCAN+U can choose the wrong magnetic order, or give one to a crystal that really has none."], "caution": "Some of these results are doubtful; see the notes after them.", "values": {"binding_energy_from_the_valence_band_top_eV": null, "counted_from": "the valence band's top"}, "structure": {"cell": {"a": 4.83, "c": 9.727}, "sites": [["Bi", "4e", 0, 0, 0.3329], ["Ni", "2a", 0, 0, 0], ["O", "4f", 0.3012, 0.3012, 0], ["O", "8j", 0.309, 0.309, 0.3366]], "relaxed_in": "r²SCAN+U (U = 2.4 eV on Ni)", "starting_structure": "a calculated one from the Materials Project"}, "ground_state": {"method": "r²SCAN+U", "program": "dft", "energy_above_hull_meV_per_atom": 13, "magnetic_order": "antiferromagnetic"}, "notes_on_the_results": {"notes": ["The hole leaves the supercell charged, and the permittivity with which that is corrected for couldn't be calculated. So the energies are too low, by up to about 1.5 eV in a supercell of the usual size, and aren't counted as this crystal's values. The range over the sites needs no such correction.", "These are the figures that aren't counted. Bi 156.46 eV.", "The remaining notes are on the crystal's structure and ground state.", "The ground state's band edges weren't searched for again with spin–orbit coupling, so its gap with that may be too wide."]}, "run_times": {"this_property": ["r²SCAN+U single point, 2 runs (36 atoms, spin-polarised): 27 s (54 k-points) and 2.0 min (72 k-points) on 16 vCPUs (Intel Xeon).", "PBEsol+U DFPT permittivity and Born charges with their ground state (36 atoms, 72 k-points, 360-point k-mesh for the field's response in a reduced basis, spin-polarised): 15 min on 32 vCPUs (AMD EPYC).", "r²SCAN+U ΔSCF core-level binding energy from a ground state and a core-hole run (72 atoms, 3×3×3 k-mesh, spin-polarised): 10 min on 16 vCPUs (AMD EPYC).", "r²SCAN single point (36 atoms, 54 k-points, spin-polarised): 42 s on 16 vCPUs (AMD EPYC).", "r²SCAN ΔSCF core-level binding energy from a ground state and a core-hole run (72 atoms, 36 k-points, spin-polarised): 13 min on 16 vCPUs (AMD EPYC).", "Together these used 15 vCPU-hours."]}}